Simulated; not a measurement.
{"formula": "KMgH3", "space_group": "Pm-3m", "property": "infrared spectrum", "method": {"name": "r²SCAN, from the harmonic vibrations at Γ and the Born charges", "program": "dft", "known_error": "In our tests of r²SCAN on 200 measured infrared and Raman lines of 41 crystals, half of the frequencies were within 1.6% and nine in ten within 7%, soft ones worst, but no intensity was compared with a measurement."}, "notes": ["By symmetry, the optical modes are 3T1u, seen in infrared spectra alone; and T2u, seen in neither.", "Only a few kinds of bond are examined in naming a mode's motion, so it may also stretch others.", "The lines are at their harmonic, transverse frequencies. Stability away from Γ wasn't calculated. Intensities are areas, averaged over directions and for a mole of the formula as it's written. A relative one has the largest as 100, and is null where symmetry forbids the line. Only the main shares of the kinetic energy are given.", "The remaining notes are on the crystal's structure and ground state.", "The gap in r²SCAN is typically 20 to 30% too narrow, by our tests."], "caution": "The crystal's structure or ground state is in some doubt; see the notes after the results.", "values": {"infrared_active_lines": 3, "strongest_line_cm-1": 622, "its_intensity_km_per_mol": 6881, "total_intensity_km_per_mol": 8723, "highest_polar_longitudinal_frequency_cm-1": 1307, "lines": [{"frequency_cm-1": 194, "symmetry": "T1u", "relative_intensity": 0, "raman_active": false, "kinetic_energy": "Mg 57%, K 41%"}, {"frequency_cm-1": 622, "symmetry": "T1u", "relative_intensity": 100, "raman_active": false, "kinetic_energy": "H 93%"}, {"frequency_cm-1": 683, "symmetry": "T2u", "relative_intensity": null, "raman_active": false, "kinetic_energy": "H 100%"}, {"frequency_cm-1": 1207, "symmetry": "T1u", "relative_intensity": 26, "raman_active": false, "kinetic_energy": "H 99%", "motion": "stretches Mg–H"}]}, "structure": {"cell": {"a": 3.992}, "sites": [["K", "1a", 0, 0, 0], ["Mg", "1b", 0.5, 0.5, 0.5], ["H", "3c", 0, 0.5, 0.5]], "relaxed_in": "r²SCAN", "starting_structure": "a measured one from the Crystallography Open Database"}, "ground_state": {"method": "r²SCAN", "program": "dft", "energy_above_hull_meV_per_atom": 0, "magnetic_order": "none"}, "notes_on_the_results": {"notes": ["The Born charges, as means over directions and each element's atoms, are 0.98 for K, 1.88 for Mg and −0.95 for H. A flat surface's strongest phonon polariton, at which the permittivity is −1, lies at 868 cm⁻¹.", "The remaining notes are on the crystal's structure and ground state.", "Learned potentials relaxed some other structures of this formula and put them higher, and DFT didn't calculate them, so one may still be lower."]}, "run_times": {"this_property": ["r²SCAN DFPT Γ-point phonons, permittivity and Born charges with their ground state (5 atoms, 128 k-points, further k-points of its own for the field's response): 12 s on 4 vCPUs (AMD EPYC)."]}}